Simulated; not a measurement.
{"formula": "K4Ru2OBr10", "space_group": "I4/mmm", "property": "electric field gradients and quadrupole couplings", "method": {"name": "r²SCAN+rVV10", "program": "dft", "known_error": "In our tests on 74 crystals, 83 quadrupole couplings of various elements lay typically 10% from the measured ones, and within 25% four times in five, though small ones can be far off."}, "notes": ["The gradients are for atoms at rest. Vzz is the tensor's principal value of largest size. A coupling is the size of eQVzz/h, for the isotope's tabulated quadrupole moment Q (Stone, IAEA, INDC(NDS)-0833, 2021). A site's number counts its element's sites in the structure's order."], "caution": "The crystal's structure or ground state is in some doubt; see the notes after the results.", "structure": {"cell": {"a": 7.461, "c": 17.485}, "sites": [["K", "4c", 0, 0.5, 0], ["K", "4d", 0, 0.5, 0.25], ["Ru", "4e", 0, 0, 0.1022], ["O", "2a", 0, 0, 0], ["Br", "4e", 0, 0, 0.2444], ["Br", "16m", 0.2395, 0.2395, 0.1125]], "relaxed_in": "r²SCAN+rVV10", "starting_structure": "a guess, made by putting other elements into another crystal's structure, and relaxing or resizing it with learned potentials"}, "values": {"sites": {"K1": {"Vzz_1e21_V_per_m2": 0.27, "asymmetry": 0.56, "isotope": "39K", "quadrupole_coupling_size_MHz": 0.398, "highest_NQR_line_MHz": 0.209}, "K2": {"Vzz_1e21_V_per_m2": 0.026, "asymmetry": 0.0, "isotope": "39K", "quadrupole_coupling_size_MHz": 0.038, "highest_NQR_line_MHz": 0.019}, "Ru": {"Vzz_1e21_V_per_m2": 7.69, "asymmetry": 0.0, "isotope": "101Ru", "quadrupole_coupling_size_MHz": 85.5, "highest_NQR_line_MHz": 25.6}, "O": {"Vzz_1e21_V_per_m2": -1.54, "asymmetry": 0.0, "isotope": "17O", "quadrupole_coupling_size_MHz": 0.953, "highest_NQR_line_MHz": 0.286}, "Br1": {"Vzz_1e21_V_per_m2": 31.1, "asymmetry": 0.0, "Vzz_axis": "along c (towards a neighbouring Ru)", "isotope": "79Br", "quadrupole_coupling_size_MHz": 232, "highest_NQR_line_MHz": 116}, "Br2": {"Vzz_1e21_V_per_m2": 39.6, "asymmetry": 0.03, "Vzz_axis": "towards a neighbouring Ru", "isotope": "79Br", "quadrupole_coupling_size_MHz": 296, "highest_NQR_line_MHz": 148}}}, "ground_state": {"method": "r²SCAN+rVV10", "program": "dft", "energy_above_hull_meV_per_atom": 2, "magnetic_order": "none"}, "notes_on_the_results": {"notes": ["By Löwdin's projections, Br1's p orbital along the axis of Vzz holds 1.61 electrons, and the two across it 1.89 each on average; Br2's p orbital along the axis of Vzz holds 1.58 electrons, and the two across it 1.94 each on average. These counts move charge from anions to cations, so they compare only between sites with like neighbours, and to about 0.03 electron. In our tests such counts followed large changes of a gradient, but not always those of about 10%.", "The remaining notes are on the crystal's structure and ground state.", "At its size, the gap in r²SCAN+rVV10 is typically 20 to 40% too narrow, by our tests, and can be under half the real one."]}, "run_times": {"this_property": ["r²SCAN+rVV10 single point with electric field gradients (17 atoms, 75 k-points): 20 s on 4 vCPUs (AMD EPYC).", "r²SCAN+rVV10 single point (17 atoms, 75 k-points): 28 s on 4 vCPUs (AMD EPYC).", "Together these used 3.2 vCPU-minutes."]}}